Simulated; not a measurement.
{"formula": "BaZnCr2O8", "space_group": "R-3", "property": "elastic stiffness", "method": {"name": "r²SCAN, from the stresses under strains of about 1% with the atoms relaxed, at 0 K", "program": "dft", "known_error": "In our tests of r²SCAN on semiconductors and insulators without moments, the bulk modulus was typically 6% from the measured one (167 crystals), and the shear modulus 4%, mostly too high (57)."}, "notes": ["The constants are the independent ones, in Voigt's notation, with x along a and y in the plane of a and b.", "The first three moduli are a polycrystal's, as Hill's means of Reuss's and Voigt's bounds, and they give the sound speeds and the Debye temperature. The hydrostatic bulk modulus is a single crystal's, in the limit of zero pressure. The minimum conductivity is Cahill's estimate of what vibrations alone would carry in the same solid fully disordered, at high temperature, and isn't the crystal's.", "An elastically stable crystal can still have unstable vibrations.", "The remaining notes are on the crystal's structure and ground state.", "In a chromate or an alkali metal's vanadate, the gap in r²SCAN can be too wide, as four were by 15 to 23% in our tests."], "values": {"bulk_modulus_GPa": 55.8, "shear_modulus_GPa": 31.5, "young_modulus_GPa": 79.6, "poisson_ratio": 0.26, "elastically_stable": true, "elastic_constants_GPa": {"C11": 111, "C12": 35.4, "C13": 38.9, "C33": 67.1, "C44": 35.9, "C14": 11.1, "C15": -1.0}, "density_g_per_cm3": 4.51, "hydrostatic_bulk_modulus_GPa": 54.3, "bulk_modulus_bounds_GPa": [54.3, 57.3], "shear_modulus_bounds_GPa": [29.4, 33.7], "universal_anisotropy_index": 0.78, "bulk_over_shear_modulus": 1.77, "young_moduli_along_x_y_z_GPa": [82.0, 82.0, 46.4], "linear_compressibilities_along_x_y_z_per_TPa": [4.14, 4.14, 10.1], "longitudinal_sound_speed_km_per_s": 4.66, "transverse_sound_speed_km_per_s": 2.64, "mean_sound_speed_km_per_s": 2.94, "debye_temperature_K": 369, "minimum_lattice_thermal_conductivity_W_per_m_K": 0.98}, "structure": {"cell": {"a": 5.033, "c": 21.864}, "sites": [["Ba", "3a", 0, 0, 0], ["Zn", "3b", 0, 0, 0.5], ["Cr", "6c", 0, 0, 0.2437], ["O", "6c", 0, 0, 0.3188], ["O", "18f", 0.0143, 0.3613, 0.8889]], "relaxed_in": "r²SCAN", "starting_structure": "a calculated one from the Alexandria database"}, "ground_state": {"method": "r²SCAN", "program": "dft", "energy_above_hull_meV_per_atom": 29, "magnetic_order": "none"}, "run_times": {"this_property": ["r²SCAN relaxation in a fixed cell for the elastic constants, 5 runs (12 atoms, 196 k-points): from 6 s (2 steps) to 18 s (5 steps) on 16 vCPUs (AMD EPYC), summing to 74 s."]}}